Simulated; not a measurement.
{"formula": "SrPdAs", "space_group": "P6_3/mmc", "property": "surface energy and work function", "of": {"face": "(1 0 -1 0)", "termination": "As (out of PdAs), with Pd (out of PdAs) at 1.24 Å and 2 Sr at 2.47 Å beneath it as cut"}, "method": {"name": "r²SCAN on a slab", "program": "dft", "known_error": "In our r²SCAN tests, work functions were 0.2 eV too low on average and up to 0.7 (37 faces of 16 crystals), and five elements' mean surface energies within 21% of measurement; compounds' are untested."}, "notes": ["The surface stress is rough: in our test on one face of a metal, it went from 0.8 to 1.9 N/m with the mesh and the thickness.", "The cut isn't flat, but goes round some atoms.", "The cut breaks 20.9 Sr–As (3.34 Å), 10.4 Sr–Pd (3.34 Å) and 5.2 Pd–As (2.47 Å) bonds per nm², for the two new faces together.", "The slab is bare and stoichiometric. A learned potential (PET-OMat) chose its cut and starting positions, from which r²SCAN relaxed it. A reconstruction may have been missed, and no other thickness was tried."], "values": {"surface_energy_J_per_m2": 1.15, "work_function_eV": 4.74, "tensile_surface_stress_averaged_over_directions_N_per_m": 0.1, "outer_atoms_move_out_from_slab_middle_A": {"As": -0.19}}, "structure": {"cell": {"a": 4.284, "c": 8.954}, "sites": [["Sr", "2a", 0, 0, 0], ["Pd", "2c", "1/3", "2/3", 0.25], ["As", "2d", "1/3", "2/3", 0.75]], "relaxed_in": "r²SCAN", "starting_structure": "a calculated one from the Materials Project", "slab": {"atoms": 24, "thickness_A": 14.8, "surface_cell": {"a": 4.28, "b": 8.95, "gamma": 90.0}}}, "ground_state": {"method": "r²SCAN", "program": "dft", "energy_above_hull_meV_per_atom": 0, "magnetic_order": "none"}, "notes_on_the_results": {"notes": ["Another cut of this face gives 1.19 J/m²."]}, "run_times": {"this_property": ["The learned potential PET-OMat, first guess at the structure, which DFT may not use (6 atoms): 12 s on 4 vCPUs (Intel Xeon).", "The learned potential PET-OMat, screening and relaxations of candidate slabs, 3 runs (at most 112 atoms): from 17 s (1 face) to 3.0 min (13 faces) on 16 vCPUs, summing to 4.0 min.", "r²SCAN relaxation in a fixed cell, 4 runs (cell with vacuum): from 33 s to 84 s (both of those: 24 atoms, 45 k-points, 5 steps) on 16 vCPUs, summing to 3.4 min.", "r²SCAN single point, 4 runs (cell with vacuum): from 41 s to 59 s (both of those: 24 atoms, 91 k-points) on 16 vCPUs, summing to 3.3 min.", "r²SCAN single point, 3 runs: from 68 s (6 atoms, 1,638 k-points) to 2.0 min (6 atoms, 1,495 k-points) on 4 vCPUs, summing to 4.6 min.", "Together these used 3.2 vCPU-hours.", "These runs were for 4 cuts of its faces together."]}}